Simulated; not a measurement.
{"formula": "SrMgPt", "space_group": "Pnma", "property": "Raman spectrum", "method": {"name": "harmonic modes at Γ, from force constants by perturbation theory in r²SCAN", "program": "The DFT code, with our own scripts for the modes and their symmetries", "known_error": "In our tests on 8 metals, half of 23 measured Raman lines were met within 2.1%, but three were 13 to 15% off."}, "notes": ["The lines' areas aren't calculated.", "The k-points can move a metal's low modes far: in our tests a denser mesh raised one by half in one metal, and made a large imaginary one real in another.", "The values leave out spin–orbit coupling."], "caution": "Some of these results are doubtful; see the notes after them.", "values": {"lines_allowed_by_symmetry": 18, "strongest_line_cm-1": null, "strongest_line_percent_of_area": null, "strongest_line_efficiency_1e-9_per_cm_per_sr": null, "total_efficiency_1e-9_per_cm_per_sr": null, "lines": [{"frequency_cm-1": 55, "symmetry": "Ag", "kinetic_energy_and_motion": "Pt 94%"}, {"frequency_cm-1": 69, "symmetry": "B2g", "kinetic_energy_and_motion": "Pt 94%"}, {"frequency_cm-1": 70, "symmetry": "B3g", "kinetic_energy_and_motion": "Pt 99%"}, {"frequency_cm-1": 71, "symmetry": "Ag", "kinetic_energy_and_motion": "Pt 70%, Sr 28%"}, {"frequency_cm-1": 73, "symmetry": "B1g", "kinetic_energy_and_motion": "Pt 93%"}, {"frequency_cm-1": 92, "symmetry": "B2g", "kinetic_energy_and_motion": "Pt 98%"}, {"frequency_cm-1": 100, "symmetry": "Ag", "kinetic_energy_and_motion": "Sr 68%, Pt 31%"}, {"frequency_cm-1": 107, "symmetry": "B1g", "kinetic_energy_and_motion": "Sr 90%"}, {"frequency_cm-1": 112, "symmetry": "B2g", "kinetic_energy_and_motion": "Sr 87%"}, {"frequency_cm-1": 116, "symmetry": "B3g", "kinetic_energy_and_motion": "Sr 100%"}, {"frequency_cm-1": 129, "symmetry": "Ag", "kinetic_energy_and_motion": "Sr 92%"}, {"frequency_cm-1": 143, "symmetry": "B2g", "kinetic_energy_and_motion": "Sr 96%"}, {"frequency_cm-1": 210, "symmetry": "Ag", "kinetic_energy_and_motion": "Mg 98%"}, {"frequency_cm-1": 229, "symmetry": "B2g", "kinetic_energy_and_motion": "Mg 89%"}, {"frequency_cm-1": 237, "symmetry": "B2g", "kinetic_energy_and_motion": "Mg 100%"}, {"frequency_cm-1": 237, "symmetry": "B1g", "kinetic_energy_and_motion": "Mg 96%"}, {"frequency_cm-1": 239, "symmetry": "B3g", "kinetic_energy_and_motion": "Mg 98%"}, {"frequency_cm-1": 243, "symmetry": "Ag", "kinetic_energy_and_motion": "Mg 94%"}], "optical_modes_by_where_symmetry_allows_them": {"Raman": "6Ag + 3B1g + 6B2g + 3B3g", "infrared": "5B1u + 2B2u + 5B3u", "neither Raman nor infrared": "3Au"}}, "structure": {"cell": {"a": 7.572, "b": 4.431, "c": 8.594}, "sites": [["Sr", "4c", 0.0278, 0.25, 0.1778], ["Mg", "4c", 0.1364, 0.25, 0.5617], ["Pt", "4c", 0.2806, 0.25, 0.8829]], "relaxed_in": "r²SCAN", "starting_structure": "a calculated one from the Materials Project"}, "ground_state": {"method": "r²SCAN", "program": "dft", "energy_above_hull_meV_per_atom": 0, "magnetic_order": "none"}, "notes_on_the_results": {"notes": ["In r²SCAN the crystal has no gap, so any laser would be in resonance.", "A separate calculation of its harmonic spectrum, by frozen waves, found no imaginary mode at its own wavevectors."]}, "run_times": {"this_property": ["r²SCAN DFPT Γ-point phonons with their ground state (12 atoms, 320 k-points): 19 min on 16 vCPUs (AMD EPYC)."]}}